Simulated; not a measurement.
{"formula": "Ti8CN7", "space_group": "Fm-3m", "property": "shifts of the vibrations at Γ with pressure", "method": {"name": "harmonic modes at Γ, from force constants by perturbation theory in r²SCAN, in cells with 2% less and more volume, with the shape and atoms relaxed", "program": "The DFT code, with our own scripts for the modes and their slopes", "known_error": "In our only test on a metal, Sb, the slope was nearly twice the measured one, while in 14 insulators without moments, half of 62 measured slopes, all under 10 cm⁻¹ per GPa, were met within 0.4."}, "notes": ["A Grüneisen parameter is −d ln ν/d ln V, and a slope is that times the frequency over the bulk modulus, both at zero pressure and 0 K.", "In our tests, two codes' Grüneisen parameters differed by up to 0.15 for lines above 170 cm⁻¹, and mostly by up to 0.4 for those from 90 to 150, and none under 90 was compared.", "The k-points can move a metal's low modes far: in our tests a denser mesh raised one by half in one metal, and made a large imaginary one real in another."], "caution": "Some of these results are doubtful; see the notes after them.", "structure": {"cell": {"a": 8.488}, "sites": [["Ti", "8c", 0.25, 0.25, 0.25], ["Ti", "24e", 0.2475, 0, 0], ["C", "4a", 0, 0, 0], ["N", "4b", 0.5, 0.5, 0.5], ["N", "24d", 0, 0.25, 0.25]], "relaxed_in": "r²SCAN", "starting_structure": "an ordered model of a disordered alloy, made by putting other elements into a structure from the Materials Project or the Crystallography Open Database and relaxing it with the learned potential PET-OMat"}, "values": {"highest_mode_slope_cm-1_per_GPa": 2.9, "highest_mode_gruneisen_parameter": 1.25, "least_gruneisen_parameter_of_modes_from_50_cm-1": 1.18, "modes": [{"frequency_cm-1": 177, "symmetry": "T1g", "allowed_in": "neither Raman nor infrared", "gruneisen_parameter": 3.51, "slope_cm-1_per_GPa": 2.1, "kinetic_energy_and_motion": "Ti 100%"}, {"frequency_cm-1": 189, "symmetry": "T2g", "allowed_in": "Raman", "gruneisen_parameter": 3.27, "slope_cm-1_per_GPa": 2.1, "kinetic_energy_and_motion": "Ti 100%"}, {"frequency_cm-1": 231, "symmetry": "Eg", "allowed_in": "Raman", "gruneisen_parameter": 2.34, "slope_cm-1_per_GPa": 1.9, "kinetic_energy_and_motion": "Ti 100%"}, {"frequency_cm-1": 274, "symmetry": "T1u", "allowed_in": "infrared", "gruneisen_parameter": 1.18, "slope_cm-1_per_GPa": 1.1, "kinetic_energy_and_motion": "Ti 94%"}, {"frequency_cm-1": 276, "symmetry": "T2u", "allowed_in": "neither Raman nor infrared", "gruneisen_parameter": 1.21, "slope_cm-1_per_GPa": 1.1, "kinetic_energy_and_motion": "Ti 95%"}, {"frequency_cm-1": 308, "symmetry": "T2g", "allowed_in": "Raman", "gruneisen_parameter": 1.68, "slope_cm-1_per_GPa": 1.8, "kinetic_energy_and_motion": "Ti 100%"}, {"frequency_cm-1": 323, "symmetry": "T1u", "allowed_in": "infrared", "gruneisen_parameter": 1.92, "slope_cm-1_per_GPa": 2.1, "kinetic_energy_and_motion": "Ti 99%"}, {"frequency_cm-1": 354, "symmetry": "A1g", "allowed_in": "Raman", "gruneisen_parameter": 1.38, "slope_cm-1_per_GPa": 1.7, "kinetic_energy_and_motion": "Ti 100%"}, {"frequency_cm-1": 501, "symmetry": "T1u", "allowed_in": "infrared", "gruneisen_parameter": 2.1, "slope_cm-1_per_GPa": 3.6, "kinetic_energy_and_motion": "N 89%; stretches Ti–N"}, {"frequency_cm-1": 523, "symmetry": "T1u", "allowed_in": "infrared", "gruneisen_parameter": 1.97, "slope_cm-1_per_GPa": 3.5, "kinetic_energy_and_motion": "N 90%; stretches Ti–N"}, {"frequency_cm-1": 526, "symmetry": "T2u", "allowed_in": "neither Raman nor infrared", "gruneisen_parameter": 1.88, "slope_cm-1_per_GPa": 3.4, "kinetic_energy_and_motion": "N 96%; stretches Ti–N"}, {"frequency_cm-1": 531, "symmetry": "Eu", "allowed_in": "neither Raman nor infrared", "gruneisen_parameter": 1.74, "slope_cm-1_per_GPa": 3.2, "kinetic_energy_and_motion": "N 100%; stretches Ti–N"}, {"frequency_cm-1": 551, "symmetry": "T2u", "allowed_in": "neither Raman nor infrared", "gruneisen_parameter": 1.7, "slope_cm-1_per_GPa": 3.2, "kinetic_energy_and_motion": "N 99%; stretches Ti–N"}, {"frequency_cm-1": 553, "symmetry": "T1u", "allowed_in": "infrared", "gruneisen_parameter": 1.57, "slope_cm-1_per_GPa": 3.0, "kinetic_energy_and_motion": "N 96%; stretches Ti–N"}, {"frequency_cm-1": 587, "symmetry": "T1u", "allowed_in": "infrared", "gruneisen_parameter": 1.49, "slope_cm-1_per_GPa": 3.0, "kinetic_energy_and_motion": "N 87%; stretches Ti–N"}, {"frequency_cm-1": 599, "symmetry": "A2u", "allowed_in": "neither Raman nor infrared", "gruneisen_parameter": 1.47, "slope_cm-1_per_GPa": 3.0, "kinetic_energy_and_motion": "N 100%; stretches Ti–N"}, {"frequency_cm-1": 676, "symmetry": "T1u", "allowed_in": "infrared", "gruneisen_parameter": 1.25, "slope_cm-1_per_GPa": 2.9, "kinetic_energy_and_motion": "C 83%; stretches Ti–C"}], "bulk_modulus_GPa": 292}, "ground_state": {"method": "r²SCAN", "program": "dft", "energy_above_hull_meV_per_atom": 1, "magnetic_order": "none"}, "notes_on_the_results": {"notes": ["If it's really a metal, free electrons largely hide the infrared lines.", "A separate calculation of its harmonic spectrum, by frozen waves, found no imaginary mode at its own wavevectors."]}, "run_times": {"this_property": ["r²SCAN relaxation in a fixed cell, 3 runs (16 atoms, 8×8×8 k-mesh, 3 steps): 6 to 11 s each on 16 vCPUs (AMD EPYC), summing to 25 s.", "r²SCAN DFPT Γ-point phonons with their ground state, 3 runs (16 atoms, 8×8×8 k-mesh): 12 to 16 min each on 16 vCPUs (AMD EPYC), summing to 43 min.", "Together these used 12 vCPU-hours."]}}